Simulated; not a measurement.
{"formula": "CeNiAs", "space_group": "P-6m2", "property": "surface energy and work function", "of": {"face": "(1 0 -1 1)", "terminations": ["Ni, with Ce at 0.44 Å beneath it as cut", "As, with Ce at 0.44 Å beneath it as cut"]}, "method": {"name": "r²SCAN on a slab", "program": "dft", "known_error": "In our r²SCAN tests on four faces of Fe and Ni, work functions were 0.25 to 1.0 eV too low, and Fe's mean surface energy matched measurement; other magnets' are untested."}, "notes": ["The slab was started in the crystal's magnetic order, and no other was tried at the face.", "Its f electrons can settle in other orbitals than the crystal's, which isn't checked directly. In our tests that moved a metal's surface energy by about 0.1 J/m², and made an oxide's far too high.", "The surface stress is rough: in our test on one face of a metal, it went from 0.8 to 1.9 N/m with the mesh and the thickness.", "The moments are sizes, for each element's outermost atoms, however deep those lie. Each is within a sphere whose radius is about 0.4 of its atom's shortest bond, so a change in that bond at the face changes the value by that alone.", "The cut breaks 13.7 Ce–As (3.10 Å), 13.7 Ce–Ni (3.10 Å) and 4.6 Ni–As (2.36 Å) bonds per nm², for the two new faces together.", "The slab's two sides differ, so its energy and stress are their means, and any pair of numbers is in the order of the terminations.", "The slab is bare and stoichiometric. A learned potential (PET-OMat) chose its cut and starting positions, from which r²SCAN relaxed it, with its middle held. A reconstruction may have been missed, and no other thickness was tried.", "The remaining notes are on the crystal's structure and ground state.", "A real form can lie above another if it is made at high pressure or temperature. DFT can also misrank two forms, as r²SCAN puts rutile above anatase, and hcp Co above bcc.", "r²SCAN leaves the 4f electron of trivalent Ce at the Fermi level, which can make an insulator a metal. A partly filled 4f shell has several states in r²SCAN, and a calculation can end in one that is up to 0.1 eV per atom above the lowest.", "r²SCAN can give a metal moments that are too large, or that the real one lacks, and can choose the wrong order."], "caution": "Some of these results are doubtful; see the notes after them.", "values": {"mean_surface_energy_J_per_m2": 1.11, "work_function_eV": [2.86, 3.72], "mean_tensile_surface_stress_averaged_over_directions_N_per_m": 0.7, "outer_atoms_move_out_from_slab_middle_A": [{"Ni": -0.59}, {"As": -0.09}], "moment_within_spheres_of_topmost_atoms_μB": [{"Ce": 1.06}, {"Ce": 0.98}], "their_moment_within_spheres_in_the_crystal_μB": [{"Ce": 0.88}, {"Ce": 0.88}]}, "structure": {"cell": {"a": 4.095, "c": 4.021}, "sites": [["Ce", "1a", 0, 0, 0], ["Ni", "1d", "1/3", "2/3", 0.5], ["As", "1f", "2/3", "1/3", 0.5]], "relaxed_in": "r²SCAN", "starting_structure": "a calculated one from the Materials Project", "slab": {"atoms": 12, "thickness_A": 10.6, "surface_cell": {"a": 4.09, "b": 5.74, "gamma": 69.1}}}, "ground_state": {"method": "r²SCAN", "program": "dft", "energy_above_hull_meV_per_atom": 40, "magnetic_order": "ferromagnetic"}, "notes_on_the_results": {"notes": ["Those differ slightly, which adds to the error of any difference between the runs, and can by itself fail a check.", "The remaining notes are on the crystal's structure and ground state.", "Another structure of this formula, one built by analogy with a form of CePdAs, in space group P6_3/mmc, lies 14 meV per atom below the crystal."]}, "run_times": {"this_property": ["The learned potential PET-OMat, first guess at the structure, which DFT may not use (3 atoms): 10 s on 4 vCPUs (AMD EPYC).", "The learned potential PET-OMat, screening and relaxations of candidate slabs, 3 runs (at most 96 atoms): from 23 s (1 face) to 1.7 min (12 faces) on 16 vCPUs (AMD EPYC), summing to 2.7 min.", "r²SCAN relaxation in a fixed cell, 2 runs (spin-polarised, cell with vacuum): 70 s (12 atoms, 81 k-points, 6 steps) and 2.5 min (24 atoms, 54 k-points, 5 steps) on 16 vCPUs (AMD EPYC).", "r²SCAN single point, 4 runs (spin-polarised): from 44 s (12 atoms, 196 k-points, cell with vacuum) to 3.1 min (24 atoms, 112 k-points, cell with vacuum) on 16 vCPUs (AMD EPYC), summing to 7.4 min.", "r²SCAN relaxation in a fixed cell (12 atoms, 81 k-points, spin-polarised, cell with vacuum, 5 steps): 4.0 min on 16 vCPUs (AMD EPYC).", "r²SCAN relaxation in a fixed cell (24 atoms, 45 k-points, spin-polarised, cell with vacuum, 7 steps): 62 min on 32 vCPUs (AMD EPYC).", "r²SCAN single point, 2 runs (spin-polarised): 1.8 min (3 atoms, 3,332 k-points) and 16 min (6 atoms, 1,862 k-points) on 4 vCPUs (AMD EPYC).", "r²SCAN single point (6 atoms, 1,904 k-points, spin-polarised): 3.0 min on 16 vCPUs (AMD EPYC).", "r²SCAN single point (24 atoms, 98 k-points, spin-polarised, cell with vacuum): 57 min on 32 vCPUs (Intel Xeon).", "r²SCAN relaxation in a fixed cell, with its SCF unconverged (24 atoms, 45 k-points, spin-polarised, cell with vacuum): 14 min on 16 vCPUs (AMD EPYC).", "r²SCAN single point, with its SCF unconverged (24 atoms, 98 k-points, spin-polarised, cell with vacuum): 37 min on 16 vCPUs (AMD EPYC).", "Together these used 84 vCPU-hours.", "These runs were for 4 cuts of its faces together."]}}